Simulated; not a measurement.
{"material": "amorphous Ta₀.₈Si₀.₂O₂.₄ on Si", "family": "amorphous insulators on silicon, germanium and other cubic channels", "design": {"channel": "Si", "host": "Ta", "guest": "Si", "share": 0.2, "nitrogen": 0}, "what": "one cell of amorphous Ta₀.₈Si₀.₂O₂.₄", "formula": "Ta24O72Si6", "method": "Quenched from the melt with the learned potential PET-MAD, which also gave the vibrations, and relaxed with its cell in r²SCAN (our DFT code). The gap with vibrations is from one snapshot, so its difference from the gap at rest is noisy. A gap is at Γ. It passes over one filled level for every 20 anions, and up to as many empty ones that are spread over fewer than ten atoms. The optical permittivity is from r²SCAN in VASP.", "check_against_measurements": {"summary": "This method failed its check, against internal photoemission from one group on 12 channels and photoemission from seven groups on silicon. Between channels, a change in the insulator's conduction edge over the channel's valence edge was 0.68 eV off (root mean square), where 0.5 was allowed and predicting no change gives 0.70. A change of insulator was 0.69 eV off for electrons, against 0.64, and 0.87 for holes, against 0.92. Without silica, both were about twice as far off as predicting no change. Against internal photoemission, the conduction edges of insulators other than silica lay 0.5 eV too low on silicon, on average, and 0.5 eV too high on germanium. Barriers for holes were 0.7 eV too high on average, and Al₂O₃'s and HfO₂'s on silicon 0.9 to 2.3 eV too high. Nine of the alloy channels weren't compared, SiGe among them. The channel's gap, which the barrier for electrons subtracts, is unchecked, as are the density, the permittivity and the bonds.", "properties": {}}, "caveats": ["By our own rule, a cell is partly crystallised if its cations' strongest Bragg peak is over half a perfect crystal's. Glassy ones have 0.15 to 0.4 of it, and some lie between.", "The hybrid's gaps of these glasses can miss those of real films by about 2 eV either way. Silica's is 9.9 eV against a measured 8.9 (Afanas'ev and Stesmans, 2000)."], "quench_ps": 13.8, "partly_crystallised": false, "density_g_cm3": 5.853, "optical_permittivity_zz": 3.544, "gap_ev": {"r2scan": 4.231, "hse06": 5.293, "dielectric_dependent_pbe0": 6.36, "dielectric_dependent_pbe0_with_vibrations": 6.142}, "cations": {"Si": {"anions_around": 4.0, "median_bond_angstrom": 1.622}, "Ta": {"anions_around": 5.417, "median_bond_angstrom": 1.94}}, "largest_force_left_ev_angstrom": 0.058, "structure_from_learned_potential": {"lattice_angstrom": [[11.71, 0.0, 0.0], [0.0, 11.71, 0.0], [0.0, 0.0, 11.71]], "sites_fractional": [["O", 0.0068, 0.9586, 0.5519], ["Ta", 0.0118, 0.1859, 0.96], ["Ta", 0.5268, 0.4963, 0.7615], ["O", 0.0134, 0.5898, 0.3067], ["Ta", 0.8708, 0.6156, 0.5678], ["O", 0.7545, 0.2184, 0.354], ["O", 0.7157, 0.647, 0.0905], ["Si", 0.7458, 0.2237, 0.9469], ["O", 0.4024, 0.1821, 0.5686], ["O", 0.7938, 0.9889, 0.7408], ["Ta", 0.0468, 0.7241, 0.2319], ["O", 0.7872, 0.9063, 0.4267], ["O", 0.8496, 0.139, 0.9771], ["O", 0.4036, 0.0348, 0.7513], ["O", 0.4133, 0.0518, 0.9977], ["Ta", 0.4957, 0.9252, 0.027], ["O", 0.2268, 0.8981, 0.6503], ["O", 0.9647, 0.3297, 0.8827], ["Ta", 0.9508, 0.8887, 0.418], ["O", 0.1088, 0.2721, 0.0516], ["O", 0.9103, 0.7349, 0.467], ["Ta", 0.4336, 0.3475, 0.0244], ["O", 0.5268, 0.6509, 0.8516], ["O", 0.0894, 0.1148, 0.8457], ["O", 0.7713, 0.2634, 0.8127], ["O", 0.243, 0.219, 0.2233], ["O", 0.0997, 0.7035, 0.7031], ["O", 0.412, 0.2642, 0.3628], ["O", 0.7769, 0.5178, 0.4835], ["O", 0.7363, 0.0895, 0.5331], ["Ta", 0.2555, 0.7422, 0.6643], ["O", 0.6068, 0.343, 0.4728], ["Ta", 0.7697, 0.1459, 0.6733], ["O", 0.4143, 0.4783, 0.8972], ["O", 0.5364, 0.5888, 0.6316], ["O", 0.2629, 0.6475, 0.5316], ["O", 0.4486, 0.2396, 0.1434], ["Ta", 0.0514, 0.4549, 0.3838], ["O", 0.3804, 0.9593, 0.477], ["Ta", 0.8913, 0.9861, 0.1539], ["O", 0.8339, 0.5354, 0.9599], ["O", 0.9661, 0.7186, 0.8921], ["O", 0.9313, 0.8476, 0.237], ["O", 0.0018, 0.534, 0.5224], ["O", 0.621, 0.1785, 0.9672], ["Ta", 0.716, 0.4829, 0.0969], ["Si", 0.1866, 0.3229, 0.1529], ["O", 0.7174, 0.7104, 0.6079], ["O", 0.5905, 0.9641, 0.9046], ["Ta", 0.0582, 0.0361, 0.6894], ["Ta", 0.5548, 0.7463, 0.5778], ["O", 0.3794, 0.6235, 0.0988], ["Ta", 0.8384, 0.7182, 0.999], ["O", 0.5616, 0.4393, 0.0715], ["O", 0.894, 0.7635, 0.6875], ["Ta", 0.7431, 0.0538, 0.3652], ["O", 0.4142, 0.7725, 0.6519], ["O", 0.9366, 0.3486, 0.4015], ["Ta", 0.4577, 0.328, 0.5075], ["O", 0.7375, 0.7674, 0.8668], ["O", 0.7952, 0.2943, 0.587], ["O", 0.4023, 0.8072, 0.9776], ["O", 0.9531, 0.6802, 0.1069], ["O", 0.2896, 0.3898, 0.0829], ["Ta", 0.4601, 0.9195, 0.33], ["Ta", 0.3343, 0.042, 0.6064], ["O", 0.9386, 0.1388, 0.6799], ["O", 0.198, 0.4448, 0.4514], ["Si", 0.316, 0.6835, 0.2075], ["O", 0.749, 0.0436, 0.194], ["Ta", 0.5102, 0.1086, 0.8554], ["Si", 0.0044, 0.7718, 0.7734], ["O", 0.3845, 0.0534, 0.2685], ["Si", 0.2934, 0.5459, 0.4414], ["Ta", 0.7739, 0.3522, 0.4423], ["Ta", 0.839, 0.4274, 0.8389], ["O", 0.0921, 0.8171, 0.361], ["O", 0.0338, 0.906, 0.7857], ["O", 0.75, 0.4458, 0.2401], ["O", 0.8406, 0.8753, 0.0433], ["Ta", 0.3935, 0.6496, 0.9329], ["O", 0.6128, 0.1385, 0.7343], ["O", 0.3674, 0.7994, 0.2606], ["Ta", 0.7463, 0.8384, 0.7274], ["O", 0.1884, 0.7153, 0.158], ["O", 0.6024, 0.8771, 0.6635], ["O", 0.9221, 0.034, 0.3235], ["O", 0.4088, 0.4785, 0.4708], ["Si", 0.3749, 0.1894, 0.2527], ["O", 0.589, 0.0142, 0.3668], ["O", 0.6692, 0.4546, 0.8076], ["O", 0.5295, 0.7893, 0.4283], ["O", 0.5416, 0.9064, 0.1776], ["O", 0.1867, 0.1093, 0.6213], ["O", 0.4681, 0.3764, 0.6717], ["O", 0.4291, 0.2515, 0.8964], ["O", 0.1125, 0.3994, 0.2382], ["O", 0.8776, 0.5202, 0.718], ["O", 0.0119, 0.0647, 0.0828], ["O", 0.7671, 0.3457, 0.0099], ["O", 0.297, 0.593, 0.3117], ["O", 0.2868, 0.6764, 0.8172]]}, "structure_after_r2scan": {"lattice_angstrom": [[12.361, -0.093, 0.279], [-0.093, 11.595, 0.087], [0.279, 0.087, 11.218]], "sites_fractional": [["O", 0.0008, 0.9701, 0.5299], ["Ta", 0.0189, 0.2065, 0.9566], ["Ta", 0.5387, 0.488, 0.762], ["O", 0.0386, 0.5783, 0.287], ["Ta", 0.8608, 0.6229, 0.556], ["O", 0.7415, 0.2194, 0.342], ["O", 0.7143, 0.6542, 0.1042], ["Si", 0.7533, 0.2196, 0.9613], ["O", 0.3989, 0.1814, 0.5776], ["O", 0.7933, 0.9916, 0.7381], ["Ta", 0.0567, 0.729, 0.2275], ["O", 0.787, 0.9027, 0.403], ["O", 0.8597, 0.1508, 0.0054], ["O", 0.4133, 0.042, 0.7648], ["O", 0.4312, 0.048, 0.0115], ["Ta", 0.5033, 0.9166, 0.0284], ["O", 0.2532, 0.8889, 0.6789], ["O", 0.9586, 0.3491, 0.894], ["Ta", 0.9426, 0.8978, 0.396], ["O", 0.133, 0.2782, 0.0316], ["O", 0.897, 0.7361, 0.4394], ["Ta", 0.4424, 0.3528, 0.0361], ["O", 0.5239, 0.6487, 0.8377], ["O", 0.0741, 0.1374, 0.8244], ["O", 0.7861, 0.2569, 0.8205], ["O", 0.2496, 0.196, 0.2116], ["O", 0.0993, 0.7153, 0.7068], ["O", 0.3932, 0.2625, 0.3671], ["O", 0.7703, 0.5235, 0.4797], ["O", 0.7498, 0.082, 0.524], ["Ta", 0.2548, 0.7307, 0.6784], ["O", 0.5923, 0.3535, 0.4517], ["Ta", 0.7736, 0.1539, 0.6627], ["O", 0.4228, 0.476, 0.9016], ["O", 0.5609, 0.5728, 0.6196], ["O", 0.2468, 0.6399, 0.5392], ["O", 0.4554, 0.2361, 0.1514], ["Ta", 0.0424, 0.4464, 0.3821], ["O", 0.3924, 0.9531, 0.4966], ["Ta", 0.8953, 0.009, 0.1372], ["O", 0.8257, 0.541, 0.9684], ["O", 0.9588, 0.7281, 0.8905], ["O", 0.9714, 0.8782, 0.2167], ["O", 0.9865, 0.5381, 0.514], ["O", 0.6376, 0.1618, 0.9738], ["Ta", 0.7083, 0.4902, 0.1036], ["Si", 0.1965, 0.3084, 0.1514], ["O", 0.7191, 0.7156, 0.6079], ["O", 0.5958, 0.9578, 0.8993], ["Ta", 0.0457, 0.0521, 0.6697], ["Ta", 0.5559, 0.7381, 0.5874], ["O", 0.3802, 0.6225, 0.104], ["Ta", 0.8401, 0.7245, 0.0087], ["O", 0.5616, 0.4492, 0.0827], ["O", 0.893, 0.7708, 0.6782], ["Ta", 0.7322, 0.0525, 0.3526], ["O", 0.4116, 0.736, 0.6478], ["O", 0.9136, 0.3595, 0.3884], ["Ta", 0.4526, 0.3268, 0.5084], ["O", 0.741, 0.7661, 0.8748], ["O", 0.768, 0.2997, 0.5775], ["O", 0.4097, 0.8062, 0.9682], ["O", 0.9426, 0.6878, 0.1218], ["O", 0.3009, 0.3862, 0.0964], ["Ta", 0.4654, 0.9115, 0.3389], ["Ta", 0.3354, 0.0376, 0.6231], ["O", 0.9348, 0.1575, 0.6538], ["O", 0.1755, 0.4372, 0.4632], ["Si", 0.3129, 0.6817, 0.2159], ["O", 0.7475, 0.0407, 0.1807], ["Ta", 0.5265, 0.11, 0.8579], ["Si", 0.9972, 0.7821, 0.7632], ["O", 0.3898, 0.044, 0.2781], ["Si", 0.2724, 0.5331, 0.4522], ["Ta", 0.7545, 0.3617, 0.42], ["Ta", 0.8322, 0.4303, 0.8434], ["O", 0.0811, 0.8046, 0.3694], ["O", 0.0248, 0.9198, 0.7697], ["O", 0.7376, 0.4471, 0.2535], ["O", 0.8471, 0.8844, 0.0413], ["Ta", 0.3957, 0.6467, 0.9323], ["O", 0.6222, 0.1457, 0.7289], ["O", 0.3672, 0.7929, 0.275], ["Ta", 0.7435, 0.8397, 0.7292], ["O", 0.1977, 0.7218, 0.1585], ["O", 0.5984, 0.8661, 0.6801], ["O", 0.9108, 0.0512, 0.3091], ["O", 0.3806, 0.4684, 0.4897], ["Si", 0.3722, 0.1795, 0.256], ["O", 0.5854, 0.0148, 0.3716], ["O", 0.6702, 0.4463, 0.8174], ["O", 0.5375, 0.7864, 0.432], ["O", 0.5465, 0.8912, 0.1838], ["O", 0.1878, 0.0942, 0.6131], ["O", 0.4788, 0.3675, 0.6774], ["O", 0.4578, 0.2551, 0.9057], ["O", 0.1148, 0.3683, 0.245], ["O", 0.8668, 0.5258, 0.7167], ["O", 0.0254, 0.0788, 0.0713], ["O", 0.7577, 0.3477, 0.0195], ["O", 0.2873, 0.5817, 0.316], ["O", 0.279, 0.6601, 0.8334]]}, "run_times": ["r²SCAN and HSE06 on the channel's crystal in our DFT code (8 atoms): 26 s on 16 vCPUs (Intel Xeon).", "melt, quench and vibrations of the glass with PET-MAD, 6 runs (102 atoms): 1,055 to 2,287 s each on 4 vCPUs (AMD EPYC, Intel Xeon).", "r²SCAN relaxation of the glass in our DFT code, 6 runs (102 atoms): 179 to 364 s each on 16 vCPUs (AMD EPYC, Intel Xeon).", "levels of the glass in our DFT code, once with HSE06 and twice with dielectric-dependent PBE0, 6 runs (102 atoms): 189 to 661 s each on 16 vCPUs (AMD EPYC, Intel Xeon).", "melt and quench of the insulator on the channel with PET-MAD, 10 runs (223 atoms): 658 to 1,407 s each on 16 vCPUs (AMD EPYC, Intel Xeon).", "r²SCAN relaxation of the stack in our DFT code, 10 runs (223 atoms): 102 to 227 s each on 16 vCPUs (AMD EPYC)."]}